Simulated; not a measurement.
{"formula": "V6O7F5", "space_group": "C2", "property": "relaxed structure and formation energy", "method": {"name": "r²SCAN+U (U = 1 eV on V)", "program": "dft", "known_error": "On oxides and halides with a U in our tests, it missed measured formation enthalpies by 0.03 eV per atom and volumes by 1% on average. Its competing phases and elements may have used any of our builds. Put on one zero, their energies agreed within 0.13 meV per atom in nine of ten, but about one magnetic run in fifty ended in another state."}, "notes": ["A learned potential took the relaxation's first steps, and DFT finished it. No distortion of lower symmetry was looked for, except any that an order of spins or orbitals brings, so the crystal may be unstable against one.", "The hull is built from a list of measured and predicted phases of these elements, in the same method. Most of those were relaxed by a learned potential and then loosely by DFT, which in a few left the potential's cell as it was.", "The energies of the metals with a U, and of O₂, F₂ and Cl₂, each have a shift that is fitted to measured formation enthalpies.", "In our tests on fluorides of Cr and Co, the method favoured the metal's higher valence by about 0.2 eV per metal atom, which bears on the energy above the hull.", "A label such as V1 counts that element's sites, in the structure's order.", "The formation energy is relative to V's fitted energy, O₂'s fitted energy and F₂'s fitted energy.", "r²SCAN+U can choose the wrong magnetic order, or give one to a crystal that really has none."], "caution": "Some of these results are doubtful; see the notes after them.", "structure": {"cell": {"a": 6.65, "b": 6.371, "c": 9.13, "beta": 90.22}, "sites": [["V", "2a", 0, 0, 0], ["V", "2b", 0, 0.5324, 0.5], ["V", "4c", 0.0079, 0.0305, 0.3256], ["V", "4c", 0.0283, 0.5322, 0.8244], ["O", "2a", 0, 0.7095, 0], ["O", "4c", 0.0067, 0.3341, 0.6608], ["O", "4c", 0.007, 0.7306, 0.6595], ["O", "4c", 0.1874, 0.029, 0.166], ["F", "2a", 0, 0.3206, 0], ["F", "4c", 0.1956, 0.0329, 0.5022], ["F", "4c", 0.2083, 0.0219, 0.8344]], "relaxed_in": "r²SCAN+U (U = 1 eV on V)", "before_relaxation": {"source": "a calculated one from the Materials Project", "space_group": "C2", "cell": {"a": 6.787, "b": 6.494, "c": 9.286, "beta": 90.1}, "sites": [["V", "2a", 0, 0, 0], ["V", "2b", 0, 0.5312, 0.5], ["V", "4c", 0.0086, 0.0289, 0.3264], ["V", "4c", 0.0275, 0.5296, 0.8255], ["O", "2a", 0, 0.707, 0], ["O", "4c", 0.0059, 0.335, 0.6583], ["O", "4c", 0.0067, 0.7257, 0.6558], ["O", "4c", 0.186, 0.0251, 0.166], ["F", "2a", 0, 0.3183, 0], ["F", "4c", 0.1972, 0.03, 0.503], ["F", "4c", 0.2075, 0.0206, 0.8336]]}}, "values": {"formation_energy_eV_per_atom": -2.759, "energy_above_hull_meV_per_atom": 29, "band_gap_eV": 0.0, "states_at_fermi_level_per_eV_per_atom": 0.21, "unenhanced_sommerfeld_coefficient_mJ_per_K2_per_mol_of_atoms": 0.5, "density_g_per_cm3": 4.4, "volume_Å3_per_atom": 10.74, "magnetic_order": "ferromagnetic", "kind_of_order_is_decided_in_this_method": true, "net_moment_μB_per_formula_unit": 11.0, "dimensions_of_bonding": 3, "is_polar": true, "nearest_neighbours_Å": {"V–O": 1.85, "V–F": 2.02}, "neighbours": {"V1 and V3": "3 O at 1.85 to 1.97 Å and 3 F at 2.03 to 2.08 Å [VO₃F₃ octahedron, angles 78 to 103°]", "V2 and V4": "4 O at 1.89 to 1.97 Å and 2 F at 2.02 to 2.13 Å [VO₄F₂ octahedron, angles 75 to 104°]", "O1, O2 and O3": "3 V at 1.85 to 1.97 Å", "O4": "3 V (2 at 1.89 and 1 at 1.97 Å)", "F1 and F3": "3 V at 2.04 to 2.13 Å", "F2": "3 V (1 at 2.02, 1 at 2.03 and 1 at 2.08 Å)"}, "shortest_distances_of_other_pairs_Å": {"V–V": 2.97}, "lowest_mixture_of_other_formulas": [{"formula": "VOF", "space_group": "Pmn2_1", "share_of_atoms": 0.667, "formation_energy_eV_per_atom": -2.847, "structure_is_from": "our own calculations"}, {"formula": "V2O3F", "space_group": "Imma", "share_of_atoms": 0.333, "formation_energy_eV_per_atom": -2.67, "structure_is_from": "the Materials Project"}], "energy_above_that_mixture_meV_per_atom": 29}, "notes_on_the_results": {"notes": ["The states at the Fermi level are averaged over about 0.1 eV. Its bands overlap so little that this average may be what gives it most of them, so they and the Sommerfeld coefficient are only rough.", "Through their 3 O and 3 F, V1 and V3 each share edges with 2 V, and corners with 8 V (V–O/F–V 125 to 135°). Through their 4 O and 2 F, V2 and V4 each share edges with 2 V, and corners with 8 V (V–O/F–V 125 to 135°).", "Another structure of this formula, one from the Materials Project in space group Pm, lies 3 meV per atom below the crystal, which counts as a tie, and has nearly the same volume.", "Occupations of the d shells' natural orbitals, out of 1 for each spin, with U = 1 eV on V: V1, majority 0.98, 0.97, 0.30, 0.20, 0.17 and minority 0.22, 0.15, 0.11, 0.07, 0.05; V2, majority 0.95, 0.73, 0.34, 0.21, 0.17 and minority 0.28, 0.17, 0.11, 0.10, 0.08; V3, majority 0.99, 0.89, 0.31, 0.24, 0.18 and minority 0.23, 0.15, 0.12, 0.08, 0.05; V4, majority 0.97, 0.87, 0.30, 0.22, 0.20 and minority 0.22, 0.18, 0.11, 0.08, 0.07.", "The electrons with a U may settle in several states, and this is the lowest that a search found in this cell.", "Any gap is under 0.05 eV, as the valence and conduction bands touch or nearly do.", "The crystal comes out as a metal with its U, which suits insulators: a U favours moments, and an order of charges or orbitals that would open a gap can be missed."]}, "run_times": {"relaxation_and_ground_state": ["The learned potential PET-OMat, first guess at the structure, which DFT may not use (18 atoms): 12 s on 4 vCPUs (AMD EPYC).", "r²SCAN+U single point, 5 runs (18 atoms): from 19 s (30 k-points, spin-polarised, light settings) to 38 s (147 k-points, light settings) on 4 vCPUs (AMD EPYC), summing to 2.3 min.", "r²SCAN+U single point, 30 runs (spin-polarised): from 16 s (18 atoms, 147 k-points, light settings) to 3.1 min (36 atoms, 256 k-points) on 16 vCPUs (AMD EPYC), summing to 24 min.", "r²SCAN+U search for the lowest filling of the orbitals, 2 runs (18 atoms, 16 k-points, spin-polarised, light settings): 23 s to 3.9 min each on 4 vCPUs (AMD EPYC).", "r²SCAN+U relaxation, 10 runs (spin-polarised): from 31 s (18 atoms, 192 k-points, 2 steps) to 8.0 min (36 atoms, 100 k-points, 17 steps) on 16 vCPUs (AMD EPYC), summing to 31 min.", "r²SCAN+U single point with band energies, 3 runs (18 atoms, 512 k-points, spin-polarised): from 41 s (bands at 10 k-points) to 1.9 min (bands at 320 k-points) on 16 vCPUs (AMD EPYC), summing to 3.3 min.", "Together these used 16 vCPU-hours."]}}